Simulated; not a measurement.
{"formula": "CsEuMnO3", "space_group": "Cmcm", "property": "altermagnetism and spin splitting", "method": {"name": "r²SCAN+U (U = 1.7 eV on Mn)", "program": "dft", "known_error": "Its classing of a given order agreed with a second analysis for all 137 antiferromagnets in our tests, so it is as sure as the calculated order and structure."}, "notes": ["These values belong to the calculated collinear order, which may well not be the real one, and another order would have others.", "The remaining notes are on the crystal's structure and ground state.", "r²SCAN puts Eu's filled 4f levels too high, which narrows the gap of a compound of divalent Eu or closes it, and its volume can be 5% too small. It also binds trivalent Eu too weakly, by about 0.6 eV for each Eu atom beyond its usual error, in our test against measurement.", "Beside the open 4f shell of trivalent Ce, Eu or Yb, the gap in r²SCAN+U usually opens at the 4f levels, and was 4 to 8 times too narrow in our tests on five oxides.", "r²SCAN+U can choose the wrong magnetic order, or give one to a crystal that really has none."], "caution": "The crystal's structure or ground state is in some doubt; see the notes after the results.", "structure": {"cell": {"a": 3.674, "b": 13.323, "c": 9.597}, "sites": [["Cs", "4c", 0, 0.2778, 0.25], ["Eu", "4a", 0, 0, 0], ["Mn", "4c", 0, 0.552, 0.25], ["O", "4c", 0, 0.9749, 0.25], ["O", "8f", 0, 0.3973, 0.5597]], "relaxed_in": "r²SCAN+U (U = 1.7 eV on Mn)", "starting_structure": "a calculated one from the Open Quantum Materials Database"}, "values": {"is_altermagnet": false, "largest_spin_moment_within_a_sphere_μB": 6.1, "best_other_order_less_best_altermagnet_meV_per_magnetic_atom": -24}, "ground_state": {"method": "r²SCAN+U", "program": "dft", "energy_above_hull_meV_per_atom": 58, "magnetic_order": "antiferromagnetic"}, "notes_on_the_results": {"notes": ["In the calculated order, Mn spins are opposed in all of the Mn–Mn pairs at 3.67 Å and in all at 5.00 Å. In the calculated order, Eu spins are opposed in all of the Eu–Eu pairs at 3.67 Å and in none at 4.80 Å. The real crystal's pattern can be another.", "It isn't an altermagnet, since a translation takes one spin's atoms to the other's, which makes the two spins' bands the same at every k-point. Of the orders that were searched, the best altermagnet lies 24 meV per Eu or Mn atom higher. That compares the best order of each sort on the structure and k-points of the search's rougher runs, and so leaves out what each gains by relaxing.", "The remaining notes are on the crystal's structure and ground state.", "Its Eu has a moment of about 6 μB, which marks it as trivalent, or nearly so. The real trivalent ion has no moment in its ground state, since its orbital moment, which is left out here, cancels its spin. r²SCAN+U also puts its one empty majority-spin 4f level at or just above the Fermi level, which closes any real gap or makes it far too narrow.", "In its magnetic order, a distortion shifts atoms by up to 0.02 Å, which is averaged out in the structure that is given."]}}